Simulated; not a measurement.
{"material": "amorphous SiO₂/largely crystalline HfO₂ with an oxide layer of 50% Ba and 50% Nb", "family": "dipole layers between amorphous silica and largely crystalline hafnia", "design": {"dopant": "Ba", "codopant": "Nb", "share": 50}, "added_cations_1e14_per_cm2": {"Ba": 3.63, "Nb": 3.63}, "method": "Learned potentials made this structure. NEP89 quenched the two films, and PET-MAD relaxed them, and then, with every mass set to 25 u, melted the middle of the stack at 5000 K, held it at 3200 K for 4.5 ps, cooled it to 1400 K in 9 ps and then to 100 K, and relaxed it. r²SCAN at 500 eV (PAW, Γ point, dipole correction) then relaxed it for up to 12 steps, towards 0.12 eV/Å. Atoms tagged 0 stayed where the potentials put them, and those tagged 2 moved as one body. The undoped stacks' and crystalline oxides' values were calculated beforehand in the DFT code, with the same PAW files. A threshold shift is the vacuum step of a blank, which is the same stack with a layer of HfO₂, less this stack's.", "check_against_measurements": "This method missed its check: for six elements, differences between mean shifts were 0.32 V off, where 0.25 was allowed and predicting no change gives 0.44. That supports a large change's direction, and not its size. The other quantities are unchecked. No measured shift was compared for Ba. No measured shift was compared for Nb.", "limits": "There is no silicon channel, gate metal or fixed charge, and the layer was put at the interface by hand. The potentials have no explicit long-range electrostatics. PET-MAD's energies favour large dipoles more than r²SCAN's do, so it probably exaggerates differences between layers. The slab's free faces can set its gap. The melt's height is fixed by an assumed volume for each oxide, which the added thickness mostly repeats.", "note": "This is one small glass. Its step scatters from glass to glass by 0.6 to 1.2 V, depending on the layer, so only the mean of many is a prediction. A state's shares are as the DFT code divides it among the atoms, and another division would give other shares.", "zero_of_the_shifts": "The blank only adds HfO₂ to HfO₂, which should shift nothing, yet its vacuum step lies 0.26 ± 0.05 V from that of the stack with no layer, for an unknown cause. So the zero of these shifts is unsure by about that much, and those from the blank were mostly more negative than the measured ones.", "threshold_shift_of_all_cells_V": {"mean": -0.804, "standard_error": 0.074, "cells": 128, "mean_from_the_stack_with_no_layer": -0.539}, "r2SCAN": {"vacuum_step_hafnia_less_silica_eV": -1.373, "slab_gap_eV": 3.458, "highest_filled_state_shares": {"O": 0.94, "Si": 0.04, "Hf": 0.0, "Ba": 0.02, "Nb": 0.0}, "lowest_empty_state_shares": {"O": 0.36, "Si": 0.0, "Hf": 0.07, "Ba": 0.02, "Nb": 0.55}, "threshold_shift_V": 0.606, "largest_force_left_eV_per_angstrom": 0.09, "dopants": {"Ba": {"effective_coordination_number": 6.05, "oxygen_bond_angstrom": 2.69, "share_of_its_oxygens_on_Si": 0.39, "share_of_its_oxygens_on_Hf": 0.48}, "Nb": {"effective_coordination_number": 4.19, "oxygen_bond_angstrom": 1.893, "share_of_its_oxygens_on_Si": 0.11, "share_of_its_oxygens_on_Hf": 0.67}}, "Si_O_Si_bridges": 44, "oxygens_on_one_Si": 8, "O_O_bonds": 0}, "structure_from_the_learned_potentials": {"cell_angstrom": [10.5, 10.5, 30.0], "elements": "O Si Si O O Si Si O O Si O O O O O O Si Si O O O O O Si O O O O O Si O O Si Si Si O O O O O Si O Si O O Si O Si O O O O O O Si Si Si O Si O Si O O O O O Si Si Si O O O O O Hf O O O O O Hf O Hf O Hf O O O O Hf O O O O O Hf O Hf Hf O Hf O O Hf Hf O O O O Hf O O Hf O O Hf Hf O Hf Hf O Hf Hf O O O Hf O O O O Hf O Hf O O Hf Hf O O O O O O O O O O O O O O O O Ba Ba Nb O Ba Nb O O O Ba Nb Nb", "tags": "1000100101101101111100110000111110100111001011001001100111001011001001112222122121212212112222211222212112121122122112121111112121122112221111111111111111111111111111", "positions_angstrom": [[0.23, 4.491, 10.116], [0.858, 0.258, 6.658], [0.683, 7.931, 6.31], [0.767, 7.976, 7.94], [6.808, 2.612, 12.298], [5.648, 7.048, 6.565], [1.409, 3.101, 6.723], [3.749, 2.772, 16.003], [6.904, 7.275, 5.513], [3.051, 2.114, 12.006], [7.71, 3.647, 15.717], [8.52, 2.298, 8.186], [4.454, 1.64, 11.33], [6.416, 10.422, 11.885], [2.857, 6.079, 8.03], [2.124, 9.05, 10.075], [2.525, 3.789, 15.812], [6.038, 1.446, 11.408], [10.152, 9.447, 10.0], [2.059, 6.628, 10.66], [10.346, 3.455, 6.465], [1.143, 9.414, 5.776], [2.546, 1.024, 13.032], [8.309, 3.328, 12.179], [4.306, 6.373, 5.909], [8.108, 4.556, 6.964], [7.948, 8.412, 7.597], [8.141, 2.042, 5.713], [9.022, 9.174, 12.394], [7.697, 2.601, 9.508], [9.909, 6.952, 11.065], [4.571, 6.428, 10.165], [4.761, 7.026, 11.668], [8.178, 8.204, 5.976], [6.588, 9.111, 10.913], [1.36, 10.481, 8.181], [1.685, 6.778, 5.782], [1.779, 2.345, 10.922], [5.904, 9.476, 9.485], [3.683, 8.206, 11.959], [8.206, 0.493, 6.266], [6.148, 6.028, 7.713], [9.464, 5.497, 10.491], [6.993, 0.261, 7.361], [5.418, 4.021, 14.278], [2.139, 8.102, 11.393], [1.627, 2.932, 8.31], [8.802, 3.104, 6.789], [8.787, 2.577, 10.761], [5.395, 8.51, 7.294], [6.852, 3.969, 9.215], [8.491, 4.892, 11.684], [4.578, 5.932, 12.817], [9.749, 0.4, 6.78], [2.838, 5.842, 6.436], [1.559, 3.536, 9.818], [9.307, 8.475, 11.011], [7.904, 8.478, 10.241], [6.639, 9.308, 8.03], [1.596, 1.596, 6.09], [4.082, 4.605, 13.587], [2.412, 4.269, 6.15], [6.134, 7.834, 11.828], [6.589, 1.522, 9.889], [9.667, 7.594, 5.787], [8.064, 9.692, 5.271], [3.11, 5.927, 9.629], [0.899, 9.18, 9.031], [7.376, 5.182, 8.281], [8.578, 5.832, 9.167], [3.37, 3.586, 12.586], [2.936, 4.366, 9.938], [4.517, 6.503, 22.917], [4.187, 8.252, 24.728], [3.038, 10.003, 24.302], [6.996, 4.753, 24.682], [0.358, 4.818, 21.111], [9.44, 8.256, 24.725], [7.038, 10.006, 22.722], [2.584, 6.634, 18.803], [0.375, 1.253, 23.196], [3.326, 9.204, 19.214], [5.631, 4.752, 23.204], [0.882, 2.956, 19.253], [3.041, 3.003, 24.3], [1.744, 4.758, 24.678], [3.138, 1.07, 20.647], [7.044, 6.497, 22.72], [0.853, 10.356, 18.863], [6.782, 10.005, 20.483], [4.514, 3.003, 22.909], [4.513, 10.006, 22.918], [9.766, 6.507, 22.912], [1.742, 1.253, 24.668], [9.439, 4.758, 24.729], [1.891, 10.042, 20.569], [0.055, 5.744, 15.525], [8.294, 6.503, 24.305], [5.63, 1.255, 23.207], [9.437, 1.249, 24.724], [8.293, 3.004, 24.31], [7.908, 5.103, 19.869], [1.789, 3.007, 22.716], [2.32, 2.893, 20.649], [3.873, 4.877, 18.66], [7.045, 3.004, 22.724], [0.601, 1.122, 21.133], [9.765, 3.007, 22.92], [8.422, 0.182, 19.613], [10.075, 1.342, 19.404], [9.759, 10.003, 22.907], [6.998, 8.253, 24.674], [9.769, 3.918, 15.521], [1.789, 10.0, 22.715], [1.794, 6.503, 22.716], [6.921, 3.104, 20.449], [6.581, 6.497, 20.47], [4.184, 1.258, 24.728], [1.502, 6.37, 20.571], [3.041, 6.502, 24.303], [9.678, 4.052, 17.462], [7.458, 0.838, 17.615], [9.733, 4.454, 19.356], [5.347, 4.564, 17.275], [2.935, 4.914, 20.582], [9.538, 1.152, 17.364], [0.38, 4.757, 23.201], [6.113, 10.134, 18.595], [1.746, 8.255, 24.672], [10.274, 10.255, 14.929], [7.59, 7.842, 19.244], [8.293, 10.002, 24.304], [6.995, 1.257, 24.683], [1.05, 6.512, 17.123], [2.719, 7.64, 16.563], [4.186, 4.749, 24.723], [0.379, 8.257, 23.197], [5.627, 8.254, 23.204], [0.937, 8.252, 21.052], [2.055, 10.476, 16.412], [5.705, 4.708, 21.02], [7.688, 6.793, 16.394], [0.16, 6.239, 18.937], [6.061, 1.286, 21.046], [3.837, 3.057, 19.258], [8.014, 9.523, 16.662], [5.118, 6.646, 18.933], [1.242, 8.529, 12.62], [6.117, 1.438, 16.222], [2.372, 4.73, 17.187], [1.103, 3.106, 15.445], [5.25, 8.416, 16.782], [9.24, 3.121, 13.468], [6.797, 2.473, 18.582], [3.921, 1.012, 17.908], [9.282, 7.823, 14.446], [0.293, 10.173, 16.659], [0.117, 8.282, 16.846], [3.202, 9.448, 14.32], [3.878, 7.942, 18.016], [8.897, 2.784, 20.293], [2.971, 4.948, 14.715], [5.828, 8.3, 21.122], [0.025, 0.749, 12.528], [5.921, 3.352, 15.983], [7.098, 8.097, 17.413]]}, "structure_after_r2SCAN": {"cell_angstrom": [10.5, 10.5, 30.0], "elements": "O Si Si O O Si Si O O Si O O O O O O Si Si O O O O O Si O O O O O Si O O Si Si Si O O O O O Si O Si O O Si O Si O O O O O O Si Si Si O Si O Si O O O O O Si Si Si O O O O O Hf O O O O O Hf O Hf O Hf O O O O Hf O O O O O Hf O Hf Hf O Hf O O Hf Hf O O O O Hf O O Hf O O Hf Hf O Hf Hf O Hf Hf O O O Hf O O O O Hf O Hf O O Hf Hf O O O O O O O O O O O O O O O O Ba Ba Nb O Ba Nb O O O Ba Nb Nb", "tags": "1000100101101101111100110000111110100111001011001001100111001011001001112222122121212212112222211222212112121122122112121111112121122112221111111111111111111111111111", "positions_angstrom": [[0.185, 4.375, 10.145], [0.858, 0.258, 6.658], [0.683, 7.931, 6.31], [0.767, 7.976, 7.94], [6.594, 2.598, 12.203], [5.648, 7.048, 6.565], [1.409, 3.101, 6.723], [3.424, 2.695, 15.988], [6.904, 7.275, 5.513], [3.008, 1.98, 12.029], [7.463, 3.384, 15.981], [8.52, 2.298, 8.186], [4.342, 1.314, 11.362], [6.534, 10.391, 11.822], [2.857, 6.079, 8.03], [2.194, 9.047, 9.997], [2.218, 3.715, 15.708], [5.938, 1.345, 11.335], [10.177, 9.352, 10.056], [2.041, 6.642, 10.622], [10.346, 3.455, 6.465], [1.143, 9.414, 5.776], [2.401, 1.002, 13.112], [8.115, 3.251, 12.118], [4.306, 6.373, 5.909], [8.108, 4.556, 6.964], [7.948, 8.412, 7.597], [8.141, 2.042, 5.713], [9.0, 9.013, 12.449], [7.611, 2.551, 9.47], [9.94, 6.817, 11.106], [4.561, 6.382, 10.194], [4.736, 6.961, 11.707], [8.178, 8.204, 5.976], [6.662, 9.017, 10.932], [1.36, 10.481, 8.181], [1.685, 6.778, 5.782], [1.774, 2.285, 10.928], [5.979, 9.408, 9.51], [3.662, 8.147, 11.986], [8.206, 0.493, 6.266], [6.148, 6.028, 7.713], [9.44, 5.406, 10.496], [6.993, 0.261, 7.361], [5.28, 4.023, 14.476], [2.155, 8.124, 11.325], [1.627, 2.932, 8.31], [8.802, 3.104, 6.789], [8.647, 2.441, 10.766], [5.395, 8.51, 7.294], [6.852, 3.969, 9.215], [8.395, 4.794, 11.627], [4.536, 5.85, 12.846], [9.749, 0.4, 6.78], [2.838, 5.842, 6.436], [1.548, 3.482, 9.836], [9.362, 8.34, 11.07], [7.953, 8.315, 10.289], [6.639, 9.308, 8.03], [1.596, 1.596, 6.09], [4.011, 4.505, 13.601], [2.412, 4.269, 6.15], [6.113, 7.785, 11.876], [6.428, 1.527, 9.798], [9.667, 7.594, 5.787], [8.064, 9.692, 5.271], [3.096, 5.908, 9.629], [0.899, 9.18, 9.031], [7.376, 5.182, 8.281], [8.596, 5.801, 9.16], [3.537, 3.42, 12.532], [2.897, 4.355, 9.963], [3.904, 6.368, 22.831], [3.574, 8.118, 24.642], [2.425, 9.868, 24.216], [6.382, 4.618, 24.595], [-0.239, 4.692, 21.022], [8.827, 8.121, 24.639], [6.425, 9.872, 22.636], [2.049, 6.484, 18.77], [-0.239, 1.119, 23.109], [2.662, 9.083, 19.118], [5.018, 4.618, 23.117], [0.265, 2.843, 19.161], [2.428, 2.868, 24.213], [1.13, 4.624, 24.592], [2.521, 0.96, 20.583], [6.431, 6.362, 22.634], [0.237, 10.213, 18.796], [6.21, 9.832, 20.411], [3.901, 2.868, 22.823], [3.9, 9.871, 22.831], [9.152, 6.372, 22.826], [1.129, 1.119, 24.582], [8.826, 4.624, 24.642], [1.3, 9.913, 20.492], [-0.512, 5.698, 15.217], [7.681, 6.369, 24.219], [5.016, 1.121, 23.12], [8.824, 1.114, 24.637], [7.679, 2.87, 24.224], [7.32, 5.015, 19.731], [1.176, 2.872, 22.629], [1.71, 2.789, 20.558], [3.367, 4.786, 18.64], [6.431, 2.869, 22.638], [-0.022, 0.984, 21.052], [9.152, 2.873, 22.834], [7.829, 0.075, 19.547], [9.479, 1.221, 19.326], [9.145, 9.869, 22.821], [6.385, 8.118, 24.588], [9.416, 3.827, 15.399], [1.176, 9.866, 22.628], [1.18, 6.368, 22.629], [6.288, 2.957, 20.29], [5.989, 6.39, 20.389], [3.57, 1.123, 24.641], [0.938, 6.271, 20.504], [2.428, 6.368, 24.217], [9.607, 4.401, 17.336], [6.936, 0.601, 17.51], [9.18, 4.406, 19.292], [4.928, 4.433, 17.406], [2.344, 4.778, 20.551], [8.985, 0.993, 17.302], [-0.234, 4.623, 23.114], [5.527, 9.968, 18.541], [1.132, 8.121, 24.586], [9.72, 10.147, 14.989], [7.028, 7.812, 19.298], [7.679, 9.868, 24.218], [6.382, 1.123, 24.596], [0.335, 6.205, 17.051], [2.03, 7.389, 16.44], [3.572, 4.614, 24.636], [-0.235, 8.122, 23.111], [5.014, 8.12, 23.117], [0.347, 8.139, 20.997], [1.585, 10.16, 16.417], [5.089, 4.582, 20.862], [6.934, 6.584, 16.529], [-0.426, 6.228, 18.979], [5.485, 1.153, 20.936], [3.229, 2.947, 19.181], [7.309, 9.268, 16.63], [4.622, 6.68, 18.745], [1.209, 8.613, 12.485], [5.68, 1.26, 16.099], [1.978, 4.665, 17.06], [0.77, 3.05, 15.358], [4.544, 8.37, 16.655], [8.942, 3.023, 13.47], [6.15, 2.303, 18.411], [3.415, 0.896, 17.871], [8.458, 7.78, 14.543], [-0.199, 9.926, 16.683], [-0.51, 8.058, 16.821], [2.934, 9.31, 14.349], [3.144, 7.843, 17.84], [8.265, 2.697, 20.097], [2.729, 4.791, 14.558], [5.179, 8.161, 21.057], [-0.117, 0.66, 12.641], [5.613, 3.207, 16.17], [6.324, 7.913, 17.488]]}, "run_times": ["melt and quench of 2 cells with the learned potential PET-MAD, 64 runs (166 atoms): 2,887 to 5,037 s each on 4 vCPUs (AMD EPYC, Intel Xeon).", "r²SCAN relaxation, 128 runs (166 atoms): 111 to 1,310 s each on 16 vCPUs (AMD EPYC, Intel Xeon).", "HSE06 single point, 4 runs (166 atoms): 377 to 458 s each on 16 vCPUs (AMD EPYC)."]}